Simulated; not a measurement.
{"formula": "Ti5RuPd4", "space_group": "P4/mmm", "property": "plasma frequency and Fermi velocity", "method": {"name": "r²SCAN", "program": "The DFT code and BoltzTraP2 26.3.1", "known_error": "In our tests on 28 metals, its plasma frequencies missed the measured ones by 13% in the median and were mostly too high, most of all in the magnets Fe and FeSn, at 1.7 and 2.6 times the measured."}, "notes": ["BoltzTraP2 interpolated the bands from 867 irreducible k-points. The sums over the Fermi surface are at 300 K, without spin–orbit coupling. The plasma frequency is Drude's, unscreened. All electrons are taken to have one mean free path λ, which isn't calculated. Correlations that make electrons heavier are left out.", "These are the figures of the magnetic order that is given, and can change much with that order.", "The remaining notes are on the crystal's structure and ground state.", "r²SCAN can give a metal moments that are too large, or that the real one lacks, and can choose the wrong order."], "caution": "The crystal's structure or ground state is in some doubt; see the notes after the results.", "structure": {"cell": {"a": 2.968, "c": 17.553}, "sites": [["Ti", "1a", 0, 0, 0], ["Ti", "2g", 0, 0, 0.2061], ["Ti", "2g", 0, 0, 0.4113], ["Ru", "1d", 0.5, 0.5, 0.5], ["Pd", "2h", 0.5, 0.5, 0.1009], ["Pd", "2h", 0.5, 0.5, 0.3131]], "relaxed_in": "r²SCAN", "starting_structure": "a calculated one from the Alexandria database"}, "values": {"plasma_frequency_eV": 3.71, "rms_fermi_velocity_1e5_m_per_s": 3.26, "resistivity_times_mean_free_path_1e-16_ohm_m2": 12.2, "lowest_plasma_frequency_eV": 1.87, "highest_plasma_frequency_eV": 4.35, "resistivity_times_mean_free_path_along_best_axis_1e-16_ohm_m2": 8.98, "resistivity_times_mean_free_path_along_worst_axis_1e-16_ohm_m2": 44.3, "spin_polarisation_of_current_percent": 4}, "ground_state": {"method": "r²SCAN", "program": "dft", "energy_above_hull_meV_per_atom": 45, "magnetic_order": "ferrimagnetic", "kind_of_order_is_decided_in_this_method": false}, "notes_on_the_results": {"notes": ["The plasma frequency is 4.35 eV in the ab plane and 1.87 along c, with a root mean square of 3.71.", "The resistivity times λ is 8.98 × 10⁻¹⁶ Ω m² in the ab plane and 44.3 along c, with a harmonic mean of 12.2.", "The mean plasma frequency is 2.67 eV for the majority spin and 2.58 eV for the minority spin, which add in squares. In these sums the two spins have 0.44 and 0.33 states per eV and atom, with root-mean-square velocities of 3.09 and 3.47 × 10⁵ m/s. With one relaxation time, the current's spin polarisation is 4%, in favour of the majority spin.", "The remaining notes are on the crystal's structure and ground state.", "The magnetic order is undecided, since the lowest states are too close to rank with confidence."]}, "run_times": {"this_property": ["r²SCAN single point with band energies, 8 runs (10 atoms, 576 k-points, spin-polarised): from 23 s (bands at 63 k-points) to 65 s (bands at 434 k-points) on 16 vCPUs (AMD EPYC), summing to 6.2 min.", "BoltzTraP2, band interpolation and Boltzmann transport, 4 runs (10 atoms): from 5 s (21 bands, 63 irreducible k-points) to 11 s (22 bands, 867 irreducible k-points) on 4 vCPUs (AMD EPYC), summing to 29 s.", "Together these used 1.7 vCPU-hours."]}}